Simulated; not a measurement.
{"formula": "Ca3S2Cl2", "space_group": "C2/m", "property": "effective masses", "method": {"name": "r²SCAN+rVV10 without spin–orbit coupling or phonons, as the bare bands' conductivity masses, averaged over each edge's carriers at 300 K", "program": "The DFT code and BoltzTraP2 26.3.1", "known_error": "In our tests against HSE06 with spin–orbit coupling, r²SCAN's mean masses were 8% off for the electrons of 12 semiconductors and 13% off for the holes of nine, which were mostly too light."}, "notes": ["A carrier's mass is the harmonic mean over directions.", "The distance to the next band is the least at one k-point, among the states within 0.1 eV of the edge.", "Values are capped at 50 mₑ. A heavier mass is only rough, and the interpolation's noise can make it far too light.", "Coordinates of k are in the reciprocal axes of the conventional cell.", "The remaining notes are on the crystal's structure and ground state.", "The gap in r²SCAN+rVV10 is typically 20 to 30% too narrow, by our tests."], "values": {"electron_mass_mₑ": 0.64, "electron_masses_by_direction_mₑ": {"along b": 0.37, "at 11° from a": 0.6, "at 11° from the normal to the ab plane": 3.5}, "electron_density_of_states_mass_mₑ": 0.9, "effective_density_of_conduction_states_at_300_K_per_cm3": 2.1e+19, "conduction_bottom_at": "zone-boundary point k = (1, 0, 0)", "distance_to_the_next_conduction_band_eV": 1.53, "hole_mass_mₑ": 2.0, "hole_masses_by_direction_mₑ": {"along b": 1.3, "along a": 1.4, "normal to the ab plane": "over 50"}, "hole_density_of_states_mass_mₑ": 5.2, "effective_density_of_valence_states_at_300_K_per_cm3": 3e+20, "valence_top_at": "Γ", "distance_to_the_next_valence_band_eV": 0.0}, "structure": {"cell": {"a": 13.365, "b": 3.983, "c": 7.075, "beta": 102.65}, "sites": [["Ca", "2a", 0, 0, 0], ["Ca", "4i", 0.2322, 0, 0.7585], ["S", "4i", 0.377, 0, 0.1091], ["Cl", "4i", 0.1445, 0, 0.3612]], "relaxed_in": "r²SCAN+rVV10", "starting_structure": "a calculated one from the Alexandria database"}, "ground_state": {"method": "r²SCAN+rVV10", "program": "dft", "energy_above_hull_meV_per_atom": 64, "magnetic_order": "none"}, "notes_on_the_results": {"notes": ["Holes, whose edge lies at Γ: 1.26 mₑ along b, 1.40 along a and 75 normal to the ab plane, with a harmonic mean of 1.97. Their density-of-states mass, with all bands and valleys, is 5.19 mₑ. Two bands meet at the edge, to within 5 meV."]}, "run_times": {"this_property": ["r²SCAN+rVV10 single point with band energies (7 atoms, 60 k-points, bands at 82 k-points): 17 s on 4 vCPUs (Intel Xeon).", "r²SCAN+rVV10 single point with band energies, 4 runs (7 atoms, 60 k-points): from 9 s (bands at 294 k-points) to 12 s (bands at 320 k-points) on 16 vCPUs (Intel Xeon), summing to 40 s.", "BoltzTraP2, band interpolation and Boltzmann transport (7 atoms, 5 bands, 591 irreducible k-points): 8 s on 4 vCPUs (AMD EPYC).", "Together these used 12 vCPU-minutes."]}}